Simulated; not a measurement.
{"material": "amorphous As₃₈Ge₂₉Se₃₃", "family": "selector and phase-change alloys", "design": {"base": "Ge", "second": "As", "second_percent": 38, "third": "Se", "third_percent": 33, "fourth": null, "fourth_percent": 0}, "nominal_atomic_percent": {"As": 38.0, "Ge": 29.0, "Se": 33.0}, "method": "One cell of this glass, which learned potentials quenched from the melt and DFT then relaxed. One cell's values scatter about the glass's. The melts were cooled under a load, which was chosen to bring six trial glasses near their measured densities. So fast a quench leaves more disorder than a real glass has, and the composition may really crystallise or unmix. VASP then calculated the cells in r²SCAN+rVV10 at one k-point, without spin. A cell counts as relaxed if no force is over 0.15 eV/Å. A learned potential proposes how the ions follow a strain or a field, and directions in which it slides are pinned. That can leave one cell's modulus a fifth too high. The moduli are Voigt's averages, an upper bound. Neighbours are counted within 0.4 Å of the sum of their covalent radii but not across four-membered rings, and their means are over the atoms. The mean bond length averages each kind of bond's median. The formation energy is from the elements' crystals and molecules, whose runs had their own cutoff and k-meshes, with no correction. The electrons' responses are plain r²SCAN's. The spectrum is of independent electrons on a finer mesh, with the empty bands raised by HSE06's shift. Tauc's line is fitted where α is 100,000 to 400,000 per cm. The index is at 1550 nm, from that spectrum alone. The index leaves out the defects' absorption, below the Tauc gap or under 0.25 eV in r²SCAN. A nearly gapless cell's index can be a fifth from the others'.", "check_against_measurements": {"summary": "Against measurements on chalcogenide films and glasses, this method's mean error, and its root-mean-square error in a change, were: density 3% low and 4% (32 cases, and 1 with no value); Young's modulus 14% low and 20% (32 cases); index 7% high and 11% (18 cases); dielectric constant κ 4% high and 24% (8 cases, and 2 with no value); Tauc gap 22% low and 29% (27 cases). Over amorphous materials of all sorts, they were 1% high and 2% for 50 bond lengths, and 1% high and 13% for 53 coordination numbers. Between like materials the Tauc gap did no better than predicting no change. There were too few cases to judge dielectric constant κ. No formation energy or thermal conductivity was compared.", "properties": {"density": {"bar": "met", "least_change_taken_as_resolved": "10%"}, "Young's modulus": {"bar": "missed, with an error in a change of 20%, against a bar of 13% and 44% for predicting no change", "least_change_taken_as_resolved": "22%"}, "refractive index": {"bar": "missed, with an error in a change of 11%, against a bar of 3.5% and 22% for predicting no change", "least_change_taken_as_resolved": "13%"}, "mean bond length": {"bar": "missed, with an error in a change of 2.7% among films, against a bar of 2% and 22% for predicting no change", "least_change_taken_as_resolved": "4%"}, "mean coordination number": {"bar": "missed, with an error in a change of 13% (15% among films), against a bar of 10% and 69% for predicting no change", "least_change_taken_as_resolved": "17%"}}, "failed": {"Tauc gap, between like materials": "an error in a change of 29%, against a bar of 9% and 24% for predicting no change"}}, "atoms_in_the_cell": {"As": 38, "Ge": 29, "Se": 33}, "density_g_per_cm3": 4.755, "youngs_modulus_gpa": 29.232, "mean_coordination": 2.96, "mean_bond_length_angstrom": 2.457, "formation_energy_ev_per_atom": -0.033, "refractive_index": 3.679, "tauc_gap_ev": 0.86, "bulk_modulus_gpa": 20.908, "shear_modulus_gpa": 11.536, "hse06_gap_between_levels_at_gamma_ev": 0.627, "failures": ["It gave no response to a field. Its gap in r²SCAN is under 0.25 eV, which is too narrow for a finite field."], "structure_from_the_learned_potential": {"cubic_cell_side_angstrom": 13.786, "positions_angstrom": {"As": [[1.79, 13.545, 10.982], [13.171, 6.451, 4.838], [1.511, 10.525, 4.623], [13.652, 8.82, 2.021], [5.41, 2.45, 6.867], [11.331, 12.234, 1.137], [7.28, 1.387, 5.744], [1.459, 0.104, 5.434], [4.992, 7.608, 12.073], [12.989, 0.54, 4.386], [0.935, 12.911, 7.683], [6.146, 1.365, 8.965], [4.822, 4.964, 9.169], [10.009, 11.337, 5.51], [0.738, 10.554, 12.923], [6.434, 12.802, 5.818], [10.127, 2.78, 3.476], [3.03, 11.848, 0.74], [13.038, 3.382, 6.544], [9.22, 1.577, 7.306], [3.073, 13.478, 8.843], [10.327, 5.125, 2.711], [8.355, 12.142, 7.195], [1.049, 11.247, 10.603], [2.736, 2.271, 13.696], [13.429, 6.94, 0.396], [13.093, 12.169, 2.909], [7.523, 9.702, 10.321], [8.057, 3.011, 8.974], [5.08, 3.107, 0.05], [13.219, 5.831, 7.25], [8.395, 8.392, 4.737], [2.768, 7.389, 11.042], [4.504, 2.764, 10.192], [13.608, 2.388, 2.813], [5.847, 8.03, 9.766], [6.314, 5.906, 10.88], [6.647, 4.497, 7.563]], "Ge": [[1.064, 13.107, 1.497], [0.978, 4.857, 10.024], [10.313, 10.03, 1.54], [8.08, 9.812, 7.936], [9.631, 4.128, 13.051], [3.04, 6.373, 1.831], [2.57, 2.072, 8.794], [7.844, 10.268, 2.057], [1.543, 10.58, 7.084], [8.879, 5.99, 4.56], [1.104, 8.085, 4.102], [4.607, 12.302, 2.674], [11.869, 10.51, 8.395], [7.077, 12.665, 13.334], [2.031, 1.473, 2.13], [3.742, 9.938, 10.062], [12.091, 10.933, 12.905], [5.947, 1.915, 2.065], [11.44, 4.237, 10.604], [1.659, 2.317, 6.497], [10.331, 0.603, 12.241], [12.309, 11.819, 10.539], [10.527, 3.198, 5.918], [3.344, 13.729, 12.955], [7.275, 12.325, 3.424], [1.425, 8.212, 12.975], [11.626, 1.241, 0.55], [0.289, 4.209, 4.421], [7.633, 2.849, 3.704]], "Se": [[11.935, 3.602, 13.253], [6.874, 8.29, 2.883], [5.816, 11.372, 10.207], [9.672, 5.78, 11.411], [9.699, 13.102, 3.959], [6.737, 4.944, 4.285], [7.663, 0.214, 1.541], [3.883, 10.724, 4.373], [3.01, 8.571, 0.955], [8.479, 4.953, 1.182], [6.355, 10.515, 0.187], [4.141, 0.952, 3.457], [3.693, 9.856, 7.635], [6.833, 8.275, 6.559], [13.748, 0.335, 13.379], [5.027, 5.315, 1.092], [10.706, 8.994, 13.2], [3.245, 6.994, 4.096], [1.029, 5.209, 1.354], [9.027, 12.341, 12.074], [0.546, 2.528, 10.025], [2.598, 3.891, 5.0], [11.476, 8.718, 3.166], [10.272, 8.816, 7.855], [12.931, 6.166, 10.654], [11.861, 12.26, 6.746], [1.751, 5.66, 7.914], [2.573, 5.062, 11.724], [9.953, 5.42, 6.609], [8.505, 2.189, 12.24], [5.597, 0.367, 12.257], [11.509, 0.252, 10.106], [13.756, 9.066, 8.065]]}}, "structure_relaxed_by_dft": {"cubic_cell_side_angstrom": 13.821, "positions_angstrom": {"As": [[1.692, 13.566, 10.998], [13.184, 6.288, 4.82], [1.581, 10.483, 4.732], [13.679, 8.823, 2.104], [5.531, 2.47, 6.952], [11.357, 12.238, 1.232], [7.402, 1.424, 5.77], [1.561, 13.807, 5.51], [4.718, 8.173, 11.693], [13.105, 0.449, 4.477], [1.01, 12.924, 7.781], [6.316, 1.429, 9.067], [4.967, 4.987, 9.287], [10.071, 11.415, 5.547], [0.687, 10.594, 13.011], [6.471, 12.895, 5.841], [10.021, 2.85, 3.455], [2.985, 11.859, 0.716], [13.084, 3.188, 6.66], [9.354, 1.597, 7.287], [3.158, 13.451, 8.988], [10.287, 5.174, 2.682], [8.387, 12.226, 7.233], [0.936, 11.247, 10.676], [2.66, 2.267, 13.699], [13.371, 6.981, 0.425], [13.198, 12.134, 2.989], [7.599, 9.628, 10.244], [8.243, 3.037, 8.969], [5.012, 3.049, 13.781], [13.217, 5.689, 7.224], [8.435, 8.431, 4.643], [2.475, 7.561, 10.883], [4.697, 2.801, 10.357], [13.662, 2.299, 2.867], [5.891, 8.024, 9.494], [6.282, 6.178, 11.02], [6.77, 4.532, 7.61]], "Ge": [[1.059, 13.152, 1.523], [1.021, 4.858, 9.991], [10.316, 10.046, 1.642], [8.163, 9.86, 7.878], [9.596, 4.158, 13.029], [2.963, 6.288, 1.751], [2.807, 2.101, 8.86], [7.831, 10.303, 2.082], [1.616, 10.592, 7.215], [8.833, 6.013, 4.531], [1.099, 8.008, 4.178], [4.609, 12.272, 2.643], [11.918, 10.567, 8.429], [7.033, 12.676, 13.363], [2.046, 1.472, 2.147], [3.88, 10.519, 10.309], [12.073, 10.951, 13.008], [5.881, 1.905, 2.031], [11.483, 4.166, 10.566], [1.717, 2.257, 6.609], [10.347, 0.605, 12.348], [12.261, 11.836, 10.641], [10.598, 3.272, 5.846], [3.259, 13.746, 12.956], [7.305, 12.356, 3.447], [1.316, 8.234, 12.977], [11.646, 1.281, 0.636], [0.352, 4.047, 4.563], [7.554, 2.869, 3.674]], "Se": [[11.895, 3.636, 13.274], [6.847, 8.308, 2.844], [6.157, 11.528, 10.228], [9.597, 5.702, 11.271], [9.725, 13.126, 3.93], [6.673, 4.961, 4.331], [7.627, 0.178, 1.55], [3.945, 10.656, 4.336], [3.014, 8.476, 0.841], [8.462, 5.093, 1.094], [6.355, 10.517, 0.176], [4.126, 0.903, 3.468], [3.759, 9.916, 7.927], [6.883, 8.369, 6.475], [13.705, 0.266, 13.433], [4.97, 5.249, 1.017], [10.686, 9.012, 13.335], [3.243, 6.924, 4.006], [0.906, 5.174, 1.284], [9.039, 12.368, 12.218], [0.693, 2.526, 10.087], [2.692, 3.74, 4.989], [11.487, 8.701, 3.25], [10.363, 8.884, 7.721], [12.951, 6.119, 10.618], [11.938, 12.36, 6.798], [1.746, 5.673, 7.849], [2.642, 5.282, 11.652], [9.925, 5.499, 6.556], [8.492, 2.172, 12.277], [5.542, 0.356, 12.307], [11.452, 0.228, 10.178], [13.785, 9.083, 8.08]]}}, "run_times": ["melt and quench on a learned NEP in LAMMPS, and an anneal on PET-MAD-S 1.6, 6 runs (100 atoms): 1,548 to 1,583 s each on 4 vCPUs (AMD EPYC).", "r²SCAN+rVV10 relaxation in VASP, 6 runs (100 atoms): 282 to 764 s each on 16 vCPUs (AMD EPYC, Intel Xeon).", "r²SCAN response to a field in VASP, 3 runs (100 atoms): 1,704 to 2,268 s each on 16 vCPUs (AMD EPYC).", "r²SCAN+rVV10 force constants in VASP, 3 runs (100 atoms): 320 to 693 s each on 16 vCPUs (AMD EPYC, Intel Xeon).", "r²SCAN+rVV10 elastic constants in VASP, 6 runs (100 atoms): 573 to 959 s each on 16 vCPUs (AMD EPYC, Intel Xeon).", "HSE06 levels in VASP, 4 runs (100 atoms): 119 to 212 s each on 16 vCPUs (AMD EPYC, Intel Xeon).", "r²SCAN optical spectrum in VASP, 4 runs (100 atoms): 332 to 698 s each on 16 vCPUs (AMD EPYC, Intel Xeon).", "r²SCAN response to a field in VASP, with no result: 80 s on 16 vCPUs (AMD EPYC)."]}